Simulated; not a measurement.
{"formula": "CaLa5Se6", "space_group": "C2/m", "property": "plasma frequency and Fermi velocity", "method": {"name": "r²SCAN+rVV10", "program": "The DFT code and BoltzTraP2 26.3.1", "known_error": "In our tests on 28 metals, its plasma frequencies missed the measured ones by 13% in the median and were mostly too high, most of all in the magnets Fe and FeSn, at 1.7 and 2.6 times the measured."}, "notes": ["BoltzTraP2 interpolated the bands from 1241 irreducible k-points. The sums over the Fermi surface are at 300 K, without spin–orbit coupling. The plasma frequency is Drude's, unscreened. All electrons are taken to have one mean free path λ, which isn't calculated. Correlations that make electrons heavier are left out."], "values": {"plasma_frequency_eV": 3.69, "rms_fermi_velocity_1e5_m_per_s": 5.46, "resistivity_times_mean_free_path_1e-16_ohm_m2": 20.6, "lowest_plasma_frequency_eV": 3.46, "highest_plasma_frequency_eV": 3.93, "resistivity_times_mean_free_path_along_best_axis_1e-16_ohm_m2": 18.7, "resistivity_times_mean_free_path_along_worst_axis_1e-16_ohm_m2": 22.8}, "structure": {"cell": {"a": 7.42, "b": 12.87, "c": 7.391, "beta": 109.59}, "sites": [["Ca", "2a", 0, 0, 0], ["La", "2d", 0, 0.5, 0.5], ["La", "4g", 0, 0.3336, 0], ["La", "4h", 0, 0.1686, 0.5], ["Se", "4i", 0.2425, 0, 0.7544], ["Se", "8j", 0.2437, 0.1624, 0.2444]], "relaxed_in": "r²SCAN+rVV10", "starting_structure": "a calculated one from the Alexandria database"}, "ground_state": {"method": "r²SCAN+rVV10", "program": "dft", "energy_above_hull_meV_per_atom": 23, "magnetic_order": "none"}, "notes_on_the_results": {"notes": ["The plasma frequency is 3.93 eV at 18° from the normal to the bc plane, 3.67 along b and 3.46 at 18° from c, with a root mean square of 3.69. On their own k-mesh, these sums have 0.49 states per eV and atom at the Fermi level.", "The resistivity times λ is 18.7 × 10⁻¹⁶ Ω m² at 20° from the normal to the bc plane, 20.8 along b and 22.8 at 20° from c, with a harmonic mean of 20.6."]}, "run_times": {"this_property": ["r²SCAN+rVV10 single point with band energies, 7 runs (12 atoms, 135 k-points): from 20 s (bands at 77 k-points) to 93 s (bands at 1,241 k-points) on 16 vCPUs (AMD EPYC), summing to 4.6 min.", "BoltzTraP2, band interpolation and Boltzmann transport, 4 runs (12 atoms, 6 bands): from 3 s (77 irreducible k-points) to 8 s (1,241 irreducible k-points) on 4 vCPUs (Intel Xeon), summing to 19 s.", "Together these used 75 vCPU-minutes."]}}